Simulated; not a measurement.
{"material": "amorphous B₀.₈Si₀.₂O₁.₆ on 4H-SiC", "family": "amorphous insulators on GaN and silicon carbide", "design": {"channel": "4H-SiC", "host": "B", "guest": "Si", "share": 0.2, "nitrogen": 0}, "what": "one cell of amorphous B₀.₈Si₀.₂O₁.₆", "formula": "B40O80Si10", "method": "Quenched from the melt with the learned potential PET-MAD, which also gave the vibrations, and relaxed with its cell in r²SCAN (our DFT code). The gap with vibrations is from one snapshot, so its difference from the gap at rest is noisy. A gap is at Γ. It passes over one filled level for every 20 anions, and up to as many empty ones that are spread over fewer than ten atoms. The optical permittivity is from r²SCAN in VASP.", "check_against_measurements": {"summary": "Barriers for holes were compared with 18 photoemission values from three groups, mostly of simple oxides on GaN. A change of insulator within one group's values was 0.63 eV off, against 1.03 eV for predicting no change, but among the metal oxides alone it was hardly better than predicting no change. Barriers for electrons failed the same check (1.6 eV off, no better than no change), and oxynitrides, the interface's own dipole and the other properties are unchecked.", "properties": {"barrier for holes": {"bar": "missed, with an error in a change of 0.63 eV, where 0.5 was allowed and predicting no change gives 1.03", "least_change_taken_as_resolved": "0.65 eV"}}, "failed": {"barrier for electrons": "an error in a change of 1.63 eV, against a bar of 0.50 and 1.60 for predicting no change"}}, "known_limit": "Against 12 measured cases on GaN and SiC, ten of this method's conduction edges were within about 0.8 eV, as often high as low. MgO's was about 3 eV too low, and that of an oxide of Al and Ti 1.5 eV too high. So a change in the barrier for electrons between insulators was no better than predicting none.", "caveats": ["By our own rule, a cell is partly crystallised if its cations' strongest Bragg peak is over half a perfect crystal's. Glassy ones have 0.15 to 0.4 of it, and some lie between.", "The hybrid's gaps of these glasses can miss those of real films by about 2 eV either way. Silica's is 9.9 eV against a measured 8.9 (Afanas'ev and Stesmans, 2000), and MgO's barriers on GaN are 2.3 eV for holes and 0.1 for electrons, against a measured 1.2 and 2.8 (Supardan and colleagues, 2019)."], "quench_ps": 14.4, "partly_crystallised": false, "density_g_cm3": 1.839, "optical_permittivity_zz": 2.075, "gap_ev": {"r2scan": 6.214, "hse06": 7.268, "dielectric_dependent_pbe0": 10.332, "dielectric_dependent_pbe0_with_vibrations": 9.672}, "cations": {"B": {"anions_around": 3.025, "median_bond_angstrom": 1.365}, "Si": {"anions_around": 4.0, "median_bond_angstrom": 1.617}}, "largest_force_left_ev_angstrom": 0.047, "structure_from_learned_potential": {"lattice_angstrom": [[12.239, 0.0, 0.0], [0.0, 12.239, 0.0], [0.0, 0.0, 12.239]], "sites_fractional": [["O", 0.6313, 0.6951, 0.3423], ["O", 0.2672, 0.4228, 0.3574], ["B", 0.4108, 0.6395, 0.7112], ["O", 0.5139, 0.3925, 0.0372], ["O", 0.7175, 0.4395, 0.9902], ["B", 0.4465, 0.9578, 0.2811], ["O", 0.0858, 0.9341, 0.6932], ["O", 0.6, 0.7826, 0.513], ["O", 0.0414, 0.2462, 0.4721], ["B", 0.8713, 0.941, 0.329], ["O", 0.3534, 0.435, 0.1832], ["B", 0.121, 0.2528, 0.5551], ["O", 0.9861, 0.3454, 0.2874], ["B", 0.3137, 0.6832, 0.5275], ["O", 0.9131, 0.0398, 0.2931], ["B", 0.7533, 0.6954, 0.721], ["O", 0.8844, 0.3543, 0.654], ["B", 0.0143, 0.8643, 0.641], ["B", 0.1547, 0.0205, 0.387], ["O", 0.2258, 0.0609, 0.4607], ["B", 0.6647, 0.5165, 0.5239], ["B", 0.4096, 0.3485, 0.7289], ["B", 0.0634, 0.966, 0.0206], ["B", 0.4995, 0.4046, 0.5565], ["O", 0.1526, 0.6641, 0.9716], ["O", 0.0824, 0.5085, 0.4336], ["B", 0.2909, 0.1972, 0.9741], ["O", 0.0205, 0.524, 0.992], ["O", 0.5339, 0.7431, 0.1797], ["Si", 0.2066, 0.5352, 0.3902], ["B", 0.6438, 0.7005, 0.4534], ["O", 0.447, 0.4231, 0.6528], ["O", 0.3682, 0.9037, 0.3391], ["O", 0.9349, 0.8526, 0.3489], ["O", 0.7608, 0.2276, 0.228], ["O", 0.5384, 0.888, 0.6589], ["O", 0.0314, 0.9791, 0.1277], ["O", 0.338, 0.4969, 0.9823], ["B", 0.9467, 0.6764, 0.6331], ["B", 0.9932, 0.5138, 0.4956], ["Si", 0.4633, 0.1505, 0.8236], ["Si", 0.5966, 0.4867, 0.9929], ["O", 0.6874, 0.1258, 0.3774], ["Si", 0.9485, 0.3074, 0.4064], ["O", 0.5106, 0.131, 0.0769], ["B", 0.2766, 0.1603, 0.467], ["B", 0.9897, 0.4241, 0.0322], ["O", 0.4427, 0.7229, 0.3487], ["O", 0.5572, 0.4913, 0.5127], ["O", 0.2694, 0.5861, 0.4946], ["O", 0.6888, 0.1962, 0.0493], ["O", 0.7613, 0.9266, 0.3399], ["O", 0.3429, 0.5999, 0.7892], ["O", 0.5727, 0.1752, 0.896], ["B", 0.7132, 0.1596, 0.1517], ["Si", 0.0198, 0.0734, 0.2186], ["O", 0.7331, 0.4376, 0.5651], ["O", 0.9579, 0.5799, 0.5745], ["O", 0.0429, 0.043, 0.9436], ["O", 0.5212, 0.7424, 0.9876], ["O", 0.5514, 0.9605, 0.3217], ["O", 0.3559, 0.1476, 0.8985], ["Si", 0.1916, 0.7739, 0.032], ["O", 0.8631, 0.6819, 0.7052], ["B", 0.5923, 0.598, 0.7961], ["B", 0.433, 0.2703, 0.4183], ["Si", 0.3827, 0.3991, 0.0597], ["O", 0.4168, 0.0035, 0.1851], ["B", 0.76, 0.2009, 0.3374], ["O", 0.7018, 0.6209, 0.7876], ["O", 0.9619, 0.2645, 0.8039], ["B", 0.1601, 0.7068, 0.257], ["O", 0.432, 0.3292, 0.3227], ["O", 0.4905, 0.3065, 0.5058], ["O", 0.454, 0.2472, 0.7333], ["O", 0.9293, 0.9341, 0.6124], ["O", 0.3324, 0.3824, 0.8014], ["O", 0.324, 0.285, 0.0344], ["O", 0.4449, 0.8542, 0.8251], ["O", 0.6893, 0.0529, 0.1786], ["Si", 0.4355, 0.8396, 0.9565], ["O", 0.2285, 0.2454, 0.5198], ["B", 0.6108, 0.8133, 0.6212], ["B", 0.0125, 0.3021, 0.1869], ["B", 0.0452, 0.8437, 0.3607], ["B", 0.5371, 0.7209, 0.2891], ["O", 0.1082, 0.9215, 0.4077], ["O", 0.8305, 0.2502, 0.4088], ["O", 0.3155, 0.8044, 0.9966], ["O", 0.3021, 0.7761, 0.4657], ["O", 0.0976, 0.2714, 0.6584], ["B", 0.3731, 0.8029, 0.3851], ["B", 0.8372, 0.4084, 0.5751], ["O", 0.1847, 0.761, 0.1636], ["B", 0.1185, 0.1209, 0.9141], ["O", 0.3785, 0.1728, 0.4227], ["O", 0.0235, 0.7548, 0.6208], ["B", 0.3505, 0.3955, 0.2864], ["O", 0.5923, 0.5879, 0.0792], ["O", 0.1256, 0.1665, 0.816], ["O", 0.5227, 0.6428, 0.7211], ["B", 0.5496, 0.6904, 0.0823], ["B", 0.0003, 0.0099, 0.6673], ["O", 0.4781, 0.0366, 0.7599], ["B", 0.8859, 0.3303, 0.7662], ["O", 0.1637, 0.5039, 0.8645], ["O", 0.985, 0.1139, 0.6832], ["Si", 0.2958, 0.4974, 0.8564], ["O", 0.1923, 0.1511, 0.9957], ["O", 0.3709, 0.6907, 0.6212], ["Si", 0.6695, 0.0151, 0.3051], ["O", 0.8076, 0.3816, 0.829], ["B", 0.4691, 0.0291, 0.09], ["O", 0.2069, 0.6081, 0.2802], ["O", 0.0888, 0.7454, 0.3327], ["O", 0.4762, 0.9549, 0.0075], ["B", 0.1123, 0.5641, 0.9443], ["O", 0.1133, 0.8712, 0.9912], ["O", 0.7044, 0.6175, 0.502], ["B", 0.5899, 0.167, 0.0048], ["B", 0.0434, 0.2025, 0.7406], ["O", 0.0512, 0.3742, 0.1112], ["O", 0.9149, 0.4253, 0.4782], ["O", 0.1276, 0.0797, 0.2954], ["B", 0.4886, 0.9263, 0.7507], ["O", 0.0026, 0.1932, 0.1664], ["O", 0.8943, 0.3764, 0.0045], ["O", 0.7009, 0.7837, 0.6799], ["O", 0.5556, 0.526, 0.8725], ["B", 0.8069, 0.3986, 0.939]]}, "structure_after_r2scan": {"lattice_angstrom": [[12.434, -0.368, 0.234], [-0.368, 12.183, -0.226], [0.234, -0.226, 11.899]], "sites_fractional": [["O", 0.6139, 0.677, 0.3379], ["O", 0.2656, 0.4465, 0.3738], ["B", 0.4306, 0.6419, 0.7119], ["O", 0.5096, 0.4006, 0.0443], ["O", 0.7142, 0.4574, 0.0108], ["B", 0.4367, 0.9601, 0.2871], ["O", 0.093, 0.9473, 0.7014], ["O", 0.6253, 0.7807, 0.5081], ["O", 0.055, 0.2613, 0.4769], ["B", 0.8498, 0.9232, 0.3029], ["O", 0.3437, 0.4476, 0.1885], ["B", 0.1183, 0.2543, 0.5711], ["O", 0.995, 0.3384, 0.2877], ["B", 0.319, 0.6997, 0.5521], ["O", 0.8944, 0.0249, 0.2727], ["B", 0.7653, 0.7099, 0.7258], ["O", 0.8738, 0.3538, 0.6636], ["B", 0.0317, 0.8735, 0.636], ["B", 0.1261, 0.9996, 0.3794], ["O", 0.1875, 0.0329, 0.4667], ["B", 0.6714, 0.5008, 0.5078], ["B", 0.4296, 0.3452, 0.7162], ["B", 0.0722, 0.9533, 0.0117], ["B", 0.5022, 0.3832, 0.5253], ["O", 0.1632, 0.6575, 0.947], ["O", 0.0811, 0.5218, 0.4424], ["B", 0.2957, 0.1948, 0.9718], ["O", 0.0309, 0.5135, 0.9803], ["O", 0.5136, 0.7516, 0.1929], ["Si", 0.2068, 0.5572, 0.4104], ["B", 0.6466, 0.6888, 0.4465], ["O", 0.4632, 0.4129, 0.6301], ["O", 0.3558, 0.9021, 0.3426], ["O", 0.9087, 0.835, 0.3165], ["O", 0.7646, 0.227, 0.2437], ["O", 0.5695, 0.9021, 0.65], ["O", 0.0361, 0.9667, 0.1217], ["O", 0.3434, 0.4979, 0.9809], ["B", 0.9543, 0.69, 0.6377], ["B", 0.9901, 0.5203, 0.5038], ["Si", 0.4779, 0.1593, 0.8223], ["Si", 0.5956, 0.4974, 0.0015], ["O", 0.6981, 0.1105, 0.3914], ["Si", 0.9592, 0.3059, 0.413], ["O", 0.503, 0.1476, 0.0854], ["B", 0.2484, 0.1302, 0.4754], ["B", 0.9893, 0.4212, 0.0316], ["O", 0.4405, 0.7352, 0.378], ["O", 0.5764, 0.4534, 0.4724], ["O", 0.2612, 0.6042, 0.5246], ["O", 0.6841, 0.2134, 0.0644], ["O", 0.7401, 0.9101, 0.316], ["O", 0.3583, 0.5969, 0.7871], ["O", 0.5776, 0.1958, 0.9036], ["B", 0.7073, 0.1675, 0.1626], ["Si", 0.0093, 0.0642, 0.2111], ["O", 0.7358, 0.4368, 0.5669], ["O", 0.9481, 0.5877, 0.5824], ["O", 0.0509, 0.0283, 0.9346], ["O", 0.5236, 0.7542, 0.9943], ["O", 0.5383, 0.9636, 0.33], ["O", 0.3644, 0.1536, 0.8912], ["Si", 0.2025, 0.7682, 0.0145], ["O", 0.8755, 0.7113, 0.7147], ["B", 0.6053, 0.5993, 0.7957], ["B", 0.3919, 0.2468, 0.4001], ["Si", 0.3795, 0.4046, 0.0626], ["O", 0.4131, 0.0103, 0.1928], ["B", 0.77, 0.1898, 0.3512], ["O", 0.7131, 0.6304, 0.7896], ["O", 0.9482, 0.2714, 0.8178], ["B", 0.1569, 0.7037, 0.2424], ["O", 0.3708, 0.3026, 0.3069], ["O", 0.4648, 0.2877, 0.4745], ["O", 0.4778, 0.2492, 0.7254], ["O", 0.9544, 0.9392, 0.5974], ["O", 0.353, 0.3782, 0.7926], ["O", 0.3197, 0.2874, 0.0359], ["O", 0.4756, 0.8571, 0.8198], ["O", 0.6727, 0.06, 0.1805], ["Si", 0.4478, 0.8478, 0.953], ["O", 0.2178, 0.213, 0.5478], ["B", 0.6348, 0.8207, 0.6167], ["B", 0.0138, 0.2935, 0.1811], ["B", 0.0169, 0.8207, 0.3176], ["B", 0.5239, 0.7222, 0.3018], ["O", 0.0894, 0.8922, 0.3692], ["O", 0.8466, 0.2347, 0.4216], ["O", 0.3236, 0.8098, 0.9765], ["O", 0.3018, 0.7939, 0.4968], ["O", 0.0875, 0.2915, 0.6726], ["B", 0.367, 0.8127, 0.4047], ["B", 0.8344, 0.4061, 0.5821], ["O", 0.2052, 0.7432, 0.1472], ["B", 0.1197, 0.1193, 0.917], ["O", 0.3427, 0.1441, 0.4137], ["O", 0.0389, 0.7626, 0.6162], ["B", 0.327, 0.3995, 0.2891], ["O", 0.5836, 0.6028, 0.0871], ["O", 0.1145, 0.1905, 0.8358], ["O", 0.5404, 0.6373, 0.7173], ["B", 0.5409, 0.7026, 0.0911], ["B", 0.0122, 0.0176, 0.669], ["O", 0.499, 0.0431, 0.7613], ["B", 0.8774, 0.3358, 0.7792], ["O", 0.1794, 0.4845, 0.8548], ["O", 0.99, 0.1195, 0.6919], ["Si", 0.3098, 0.49, 0.8504], ["O", 0.2012, 0.1358, 0.994], ["O", 0.397, 0.7028, 0.628], ["Si", 0.66, 0.0092, 0.3059], ["O", 0.8039, 0.3908, 0.8463], ["B", 0.4675, 0.0409, 0.0966], ["O", 0.2138, 0.6405, 0.3086], ["O", 0.052, 0.7245, 0.2723], ["O", 0.4825, 0.9668, 0.0095], ["B", 0.1247, 0.5514, 0.9292], ["O", 0.1241, 0.8614, 0.9822], ["O", 0.7033, 0.607, 0.4911], ["B", 0.5873, 0.1857, 0.0155], ["B", 0.0365, 0.2171, 0.7562], ["O", 0.0502, 0.3641, 0.0999], ["O", 0.9181, 0.4239, 0.4851], ["O", 0.1016, 0.0759, 0.3037], ["B", 0.5153, 0.9345, 0.7457], ["O", 0.0005, 0.1831, 0.1588], ["O", 0.8829, 0.392, 0.028], ["O", 0.7147, 0.7927, 0.6828], ["O", 0.5662, 0.5277, 0.8745], ["B", 0.8014, 0.4121, 0.9597]]}, "run_times": ["r²SCAN and HSE06 on the channel's crystal in our DFT code (8 atoms): 8 s on 16 vCPUs (Intel Xeon).", "melt, quench and vibrations of the glass with PET-MAD, 6 runs (130 atoms): 3,027 to 3,882 s each on 4 vCPUs (AMD EPYC).", "r²SCAN relaxation of the glass in our DFT code, 6 runs (130 atoms): 197 to 810 s each on 16 vCPUs (AMD EPYC, Intel Xeon).", "levels of the glass in our DFT code, once with HSE06 and twice with dielectric-dependent PBE0, 6 runs (130 atoms): 247 to 446 s each on 16 vCPUs (AMD EPYC).", "melt and quench of the insulator on the channel with PET-MAD, 10 runs (297 atoms): 1,254 to 2,133 s each on 16 vCPUs (AMD EPYC, Intel Xeon).", "r²SCAN relaxation of the stack in our DFT code, 10 runs (393 atoms): 290 to 465 s each on 16 vCPUs (Intel Xeon)."]}